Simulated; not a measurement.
{"formula": "LaIn(PO4)2", "space_group": "P-3", "property": "infrared spectrum", "method": {"name": "r²SCAN, from the harmonic vibrations at Γ and the Born charges", "program": "dft", "known_error": "In our tests of r²SCAN on 200 measured infrared and Raman lines of 41 crystals, half of the frequencies were within 1.6% and nine in ten within 7%, soft ones worst, but no intensity was compared with a measurement."}, "notes": ["By symmetry, the optical modes are 5Ag + 5Eg, seen in Raman spectra alone; and 6Au + 6Eu, seen in infrared spectra alone.", "Only a few kinds of bond are examined in naming a mode's motion, so it may also stretch others.", "An imaginary frequency means that in r²SCAN the crystal would distort along that vibration.", "The lines are at their harmonic, transverse frequencies, and a negative one is imaginary. Stability away from Γ wasn't calculated. Intensities are areas, averaged over directions and for a mole of the formula as it's written. A relative one has the largest as 100, and is null where symmetry forbids the line. Brackets give the direction of the field that is absorbed. Only the main shares of the kinetic energy are given.", "The remaining notes are on the crystal's structure and ground state.", "The gap in r²SCAN is typically 20 to 30% too narrow, by our tests."], "values": {"infrared_active_lines": 12, "strongest_line_cm-1": null, "as_calculated_for_the_unstable_structure": {"strongest_line_cm-1": 1042, "its_intensity_km_per_mol": 4259, "total_intensity_km_per_mol": 8569, "highest_polar_longitudinal_frequency_cm-1": 1152, "lines": [{"frequency_cm-1": -32, "symmetry": "Eu (⊥ c)", "relative_intensity": 6, "raman_active": false, "kinetic_energy": "La 49%, O 33%, In 15%"}, {"frequency_cm-1": 131, "symmetry": "Eg", "relative_intensity": null, "raman_active": true, "kinetic_energy": "O 86%"}, {"frequency_cm-1": 137, "symmetry": "Eu (⊥ c)", "relative_intensity": 7, "raman_active": false, "kinetic_energy": "O 67%, La 17%", "motion": "turns PO₄ groups"}, {"frequency_cm-1": 155, "symmetry": "Au (∥ c)", "relative_intensity": 7, "raman_active": false, "kinetic_energy": "O 64%, La 22%"}, {"frequency_cm-1": 172, "symmetry": "Ag", "relative_intensity": null, "raman_active": true, "kinetic_energy": "O 85%", "motion": "turns PO₄ groups"}, {"frequency_cm-1": 196, "symmetry": "Au (∥ c)", "relative_intensity": 0, "raman_active": false, "kinetic_energy": "La 45%, O 35%, In 17%"}, {"frequency_cm-1": 206, "symmetry": "Eu (⊥ c)", "relative_intensity": 20, "raman_active": false, "kinetic_energy": "O 50%, In 42%"}, {"frequency_cm-1": 242, "symmetry": "Eg", "relative_intensity": null, "raman_active": true, "kinetic_energy": "O 86%"}, {"frequency_cm-1": 303, "symmetry": "Ag", "relative_intensity": null, "raman_active": true, "kinetic_energy": "O 72%, P 28%", "motion": "shifts PO₄ groups"}, {"frequency_cm-1": 324, "symmetry": "Au (∥ c)", "relative_intensity": 6, "raman_active": false, "kinetic_energy": "In 52%, O 40%", "motion": "stretches In–O"}, {"frequency_cm-1": 412, "symmetry": "Eu (⊥ c)", "relative_intensity": 1, "raman_active": false, "kinetic_energy": "O 97%", "motion": "bends PO₄ groups"}, {"frequency_cm-1": 427, "symmetry": "Eg", "relative_intensity": null, "raman_active": true, "kinetic_energy": "O 99%", "motion": "bends PO₄ groups"}, {"frequency_cm-1": 542, "symmetry": "Au (∥ c)", "relative_intensity": 10, "raman_active": false, "kinetic_energy": "O 75%, P 25%", "motion": "bends PO₄ groups"}, {"frequency_cm-1": 578, "symmetry": "Ag", "relative_intensity": null, "raman_active": true, "kinetic_energy": "O 85%", "motion": "bends PO₄ groups"}, {"frequency_cm-1": 584, "symmetry": "Eu (⊥ c)", "relative_intensity": 12, "raman_active": false, "kinetic_energy": "O 62%, P 36%", "motion": "bends PO₄ groups"}, {"frequency_cm-1": 588, "symmetry": "Eg", "relative_intensity": null, "raman_active": true, "kinetic_energy": "O 68%, P 32%", "motion": "bends PO₄ groups"}, {"frequency_cm-1": 1006, "symmetry": "Ag", "relative_intensity": null, "raman_active": true, "kinetic_energy": "O 97%", "motion": "stretches P–O symmetrically"}, {"frequency_cm-1": 1007, "symmetry": "Au (∥ c)", "relative_intensity": 1, "raman_active": false, "kinetic_energy": "O 99%", "motion": "stretches P–O symmetrically"}, {"frequency_cm-1": 1024, "symmetry": "Eg", "relative_intensity": null, "raman_active": true, "kinetic_energy": "O 61%, P 39%", "motion": "stretches P–O antisymmetrically"}, {"frequency_cm-1": 1042, "symmetry": "Eu (⊥ c)", "relative_intensity": 100, "raman_active": false, "kinetic_energy": "O 62%, P 38%", "motion": "stretches P–O antisymmetrically"}, {"frequency_cm-1": 1065, "symmetry": "Au (∥ c)", "relative_intensity": 30, "raman_active": false, "kinetic_energy": "O 59%, P 40%", "motion": "stretches P–O antisymmetrically"}, {"frequency_cm-1": 1114, "symmetry": "Ag", "relative_intensity": null, "raman_active": true, "kinetic_energy": "O 60%, P 40%", "motion": "stretches P–O antisymmetrically"}]}}, "structure": {"cell": {"a": 5.008, "c": 7.201}, "sites": [["La", "1a", 0, 0, 0], ["In", "1b", 0, 0, 0.5], ["P", "2d", "1/3", "2/3", 0.2328], ["O", "2d", "1/3", "2/3", 0.0204], ["O", "6g", 0.0872, 0.3438, 0.2981]], "relaxed_in": "r²SCAN", "starting_structure": "a calculated one from the Alexandria database"}, "ground_state": {"method": "r²SCAN", "program": "dft", "energy_above_hull_meV_per_atom": 57, "magnetic_order": "none"}, "notes_on_the_results": {"notes": ["No line or strength counts as a value, since the structure is unstable.", "The Born charges, as means over directions and each element's atoms, are 4.13 for La, 3.59 for In, 3.46 for P and −1.83 for O. A line's dipole needn't follow from the mean Born charges, since their principal values run from −2.89 to −1.08 for O."]}, "run_times": {"this_property": ["r²SCAN DFPT Γ-point phonons, permittivity and Born charges with their ground state (12 atoms, 72 k-points, further k-points of its own for the field's response): 40 s on 16 vCPUs (Intel Xeon)."]}}